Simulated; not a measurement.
{"formula": "La4PtSe2S", "space_group": "P2/m", "property": "optical response and colour of a metal", "method": {"name": "r²SCAN+rVV10", "program": "dft", "known_error": "In our tests on 21 metals, its reflectance near 633 nm missed the measured one by 4 percentage points in the median, but by 19 to 28 in copper, TiN and AuAl₂, and in an earlier test by 38 in VN."}, "notes": ["The spectrum is that of independent particles, without local fields or spin–orbit coupling. The free electrons' damping isn't calculated, but taken as 0.1 eV. The transitions between bands are smeared by 0.1 eV, and their lifetimes, which would smooth peaks and dips, are left out.", "A reflectance is a flat surface's at normal incidence, and the colour is that of its mirror reflection in daylight. They and ε are means over polarisations. The film is free-standing and has that mean ε, and the sunlight is AM1.5G. The sphere is far smaller than the wavelength, and a value for a range is a mean over photon energy. The dip is the lowest clear local minimum from 390 to 750 nm, and its place is only rough.", "r²SCAN+rVV10 misplaces the f levels of La, so the transitions from or to them are unreliable.", "The lowest plasmon is taken as the first energy at which ε₁ rises through zero with an ε₂ under 2, or under 5 if that zero is sharp. The strongest peak of energy loss can lie far higher."], "values": {"unscreened_plasma_energy_of_free_electrons_eV": 2.5, "least_unscreened_plasma_energy_over_polarisations_eV": 1.95, "polarisation_of_plasmon_and_onset": "in the direction in which the crystal conducts best", "lowest_plasmon_eV": 2.08, "interband_onset_eV": null, "width_of_clear_window_above_plasmon_eV": 0.0, "reflectance_percent": {"450 nm": 21, "550 nm": 14, "633 nm": 34, "650 nm": 37}, "permittivity_at_633_nm": {"ε1": -0.76, "ε2": 4.5}, "dip_in_reflectance": {"wavelength_nm": 550, "reflectance_percent": 14}, "interband_ε2": {"0.5 eV": 37, "0.75 eV": 26, "1 eV": 16, "1.25 eV": 11, "1.5 eV": 9.2, "2 eV": 3.8, "3 eV": 4.3, "5 eV": 7.1}, "plasmonic_quality_−ε1/ε2_at_633_nm": 0.17, "colour_CIELAB": {"L*": 50, "a*": 22, "b*": -5, "C*": 22}, "sunlight_absorbed_by_an_opaque_piece_percent": 59, "daylight_through_a_10_nm_film_percent": 73, "width_of_hyperbolic_range_eV": 0.0, "absorption_of_a_small_sphere_in_water_um2_per_um3": {"400 to 700 nm": 16, "700 to 1350 nm": 14}, "mean_interband_ε2_from_800_to_2500_nm": 18}, "structure": {"cell": {"a": 7.452, "b": 4.182, "c": 7.525, "beta": 109.99}, "sites": [["La", "2m", 0.2594, 0, 0.757], ["La", "2n", 0.2371, 0.5, 0.2313], ["Pt", "1a", 0, 0, 0], ["Se", "1f", 0, 0.5, 0.5], ["Se", "1g", 0.5, 0, 0.5], ["S", "1e", 0.5, 0.5, 0]], "relaxed_in": "r²SCAN+rVV10", "starting_structure": "a calculated one from the Alexandria database"}, "ground_state": {"method": "r²SCAN+rVV10", "program": "dft", "energy_above_hull_meV_per_atom": 33, "magnetic_order": "none"}, "notes_on_the_results": {"notes": ["The free electrons' plasma energy is 2.50 eV (2.9 at 54° from c, 2.6 along b and 2.0 at 34° from a). The plasmon is given for light polarised in the direction in which the crystal conducts best. That polarisation's ε₁ first rises through zero at 1.48 eV, but with an ε₂ of 8.1 that is too damped to count as a plasmon. The lowest zero that is sharp, or has little loss, is the plasmon at 2.08 eV.", "Up to 8 eV, the mean ε₂ of the transitions between bands has a local peak of 9.2 at 6.4 eV. For light polarised in the direction in which the crystal conducts best, the ε₂ of the transitions between bands is already over 1 at 0.3 eV, the lowest energy that is looked at, so no onset is given. It is over 1 at the plasmon, so no clear window, in which it would stay under 1, opens there.", "At 633 nm, by axis, ε is −1.7 + 3.8i at 39° from c, −1.5 + 6.0i at 19° from a and 0.91 + 3.6i along b. Depending on the polarisation, the reflectance runs from 21 to 40%, a contrast of 19 points.", "Between 0.5 and 5 eV, a small sphere of it in water absorbs with its most prominent peak at 1.97 eV, where its cross-section for each volume is 33 μm² per μm³ and ε is −1.5 + 3.6i for the polarisation that absorbs most. The sphere's plasmon needs ε₁ near −3.5 and a small ε₂.", "From 0.40 eV to 1.56 eV, ε₁ is negative for one polarisation and positive for another, and that is the widest of several such stretches. But to count as hyperbolic it has to be larger in size than ε₂ in both, and no such range is 0.05 eV wide. Within that stretch it comes nearest at 0.59 eV, where ε is −28 + 38i at 53° from c and 7.0 + 25i at 33° from a."]}, "run_times": {"this_property": ["r²SCAN+rVV10 single point with independent-particle optics (8 atoms, 294 k-points, 147-point k-mesh for the optics, 165 bands, k·p interpolation between the k-points): 50 s on 16 vCPUs (AMD EPYC)."]}}